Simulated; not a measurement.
{"formula": "InVBr2F", "space_group": "P4/mmm", "property": "refractive index and optical absorption", "method": {"name": "r²SCAN+U by independent particles, moved to HSE06's gap, without excitons, local fields, phonons or spin–orbit coupling", "program": "dft", "known_error": "We have no test on magnets, and in our tests on 54 other crystals with direct gaps over 1.2 eV, it missed the refractive index measured below the gap by 3% on average."}, "notes": ["In a magnet one shift for all transitions is crude, and those within an ion's own shell, which colour many such crystals, are missing.", "Spin–orbit coupling, which is left out, may change the gap and this spectrum.", "HSE06 can hold up moments and open a false gap in a compound that is really a metal, as many with one d electron or a mixed valence are.", "The onsets share the error of HSE06's gap. In our tests on 44 magnetic insulators of 3d metals, HSE06 missed the measured gap, mostly an edge of absorption, by 0.7 eV on average, and was usually too wide.", "The remaining notes are on the crystal's structure and ground state.", "In our tests on five chlorides and bromides, the gap in r²SCAN with a U was up to 1.5 eV too narrow. We have tested no fluoride, whose gap may be several eV too narrow.", "r²SCAN+U can choose the wrong magnetic order, or give one to a crystal that really has none."], "caution": "Some of these results are doubtful; see the notes after them.", "values": {"refractive_index_at_long_wavelengths": 2.22, "electronic_permittivity": 4.93, "refractive_index_at_589_nm": 2.4, "refractive_index_at_589_nm_by_polarisation": {"across c": 2.39, "along c": 2.44}, "birefringence_at_long_wavelengths": 0.045, "birefringence_at_589_nm": 0.053, "abbe_number": null, "onset_of_direct_absorption_at_1_per_μm_eV": 2.26, "onset_above_band_gap_eV": 0.65, "onset_of_direct_absorption_at_10_per_μm_eV": 3.35, "direct_absorption_at_589_nm_per_μm": 0.066, "efficiency_of_an_ideal_solar_cell_0.5_μm_thick_by_direct_absorption_percent": 11.3}, "structure": {"cell": {"a": 5.41, "c": 4.063}, "sites": [["In", "1a", 0, 0, 0], ["V", "1d", 0.5, 0.5, 0.5], ["Br", "2e", 0, 0.5, 0.5], ["F", "1c", 0.5, 0.5, 0]], "relaxed_in": "r²SCAN+U (U = 1 eV on V)", "starting_structure": "a calculated one from the Alexandria database"}, "ground_state": {"method": "r²SCAN+U", "program": "dft", "energy_above_hull_meV_per_atom": 96, "magnetic_order": "antiferromagnetic"}, "notes_on_the_results": {"notes": ["Every transition is moved up by 0.31 eV, which makes the least direct gap 1.61 eV, as in HSE06. That is also its band gap.", "The transition across r²SCAN+U's least direct gap is forbidden or nearly so: its Kane energy 2|p|²/m is under 0.01 eV. The first transition at that point whose mean Kane energy is 1 eV or more lies 0.55 eV higher.", "Direct absorption that is under 1 per μm, but can still matter in a thick piece, begins at the least direct gap of 1.61 eV.", "Some polarisation reaches 1 per μm at 2.18 eV, and at 2.81 eV all of them do, a spread of 0.63 eV. By axis, it is first reached at 2.81 eV across c and 2.18 eV along c.", "Up to 9 eV, the mean ε₂, smoothed by 0.1 eV, has peaks of 7.8 at 4.7 eV and 6.3 at 6.0 eV.", "Light of 589 nm lies above the direct gap, so the index there is the real part of a complex one, which we haven't tested and which can change fast with the wavelength. The mean index rises by 0.1328 from 656 to 486 nm, for an Abbe number of 10.6, which doesn't count, since the crystal absorbs at or near those wavelengths.", "Sunlight (AM1.5G) offers 25.2 mA/cm² above the band gap of 1.61 eV, of which a film 500 nm thick on a mirror, with no reflection at its front, absorbs 9.6. With only the radiative loss of a perfect absorber with that gap, a film's efficiency would be 11.3%."]}, "run_times": {"this_property": ["HSE06 single point with band energies (10 atoms, 3×3×3 k-mesh, bands at 4 k-points, spin-polarised): 18 s on 16 vCPUs (Intel Xeon).", "PBEsol+U single point (10 atoms, 16 k-points, spin-polarised): 8 s on 4 vCPUs (Intel Xeon).", "HSE06 single point (10 atoms, 3×3×3 k-mesh, spin-polarised): 9 s on 16 vCPUs (AMD EPYC).", "r²SCAN+U single point with independent-particle optics (10 atoms, 192 k-points, 48-point k-mesh for the optics, 102 bands, k·p interpolation between the k-points, spin-polarised): 2.8 min on 4 vCPUs (Intel Xeon).", "r²SCAN+U single point with independent-particle optics (10 atoms, 192 k-points, 1 k-point for the optics, 26 empty bands, spin-polarised): 48 s on 4 vCPUs (Intel Xeon).", "Together these used 22 vCPU-minutes."]}}